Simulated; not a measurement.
{"formula": "Sr2YbNbO6", "space_group": "P2_1/c", "property": "a calculation that gave no result", "of": "the electronic and static permittivities, Born charges and optical vibrations at Γ", "method": {"name": "the dielectric response, starting from the crystal as relaxed in r²SCANh", "program": "our DFT code", "in_general": "Perturbation theory gives the electronic permittivity and, except in most magnets, the Born charges. Where it can't take the ground state's functional, another stands in. Harmonic vibrations give the ions' part. Against measurements, r²SCAN's electronic permittivity was typically 5% off (HSE06's 2%), at worst 31% high or 66% low, and the top frequency 3%. Across 120 crystals, r²SCAN's static permittivity was typically 4% off below 20, and 21% above. Our DFT code gives the electrons' response and force constants. A repeat uses VASP. Our own scripts take slopes where runs give only forces or Berry phases, impose symmetry and sum rules, find the modes, and apply Gonze and Lee's formulas."}, "notes": ["Its times may leave out other runs that it had begun."], "structure": {"cell": {"a": 5.776, "b": 5.821, "c": 9.993, "beta": 125.08}, "sites": [["Sr", "4e", 0.2565, 0.0333, 0.7496], ["Yb", "2a", 0, 0, 0], ["Nb", "2d", 0.5, 0, 0.5], ["O", "4e", 0.1875, 0.0218, 0.2634], ["O", "4e", 0.2661, 0.7018, 0.0385], ["O", "4e", 0.3434, 0.2261, 0.0425]], "relaxed_in": "r²SCANh", "starting_structure": "a measured one from the Crystallography Open Database"}, "notes_on_the_results": {"notes": ["The electrons did not reach self-consistency."]}, "run_times": {"this_calculation": ["Our DFT code, r²SCAN single point, 2 runs (40 atoms, spin-polarised): 4.0 min (16 k-points) and 6.3 min (80 k-points) on 16 vCPUs (Intel Xeon).", "Our DFT code, r²SCAN relaxation (40 atoms, 16 k-points, spin-polarised, 5 steps): 2.9 min on 16 vCPUs (AMD EPYC).", "Our DFT code, r²SCAN single point with band energies, 2 runs (40 atoms, 80 k-points, spin-polarised): 5.2 min (bands at 56 k-points) and 6.3 min (bands at 43 k-points) on 16 vCPUs.", "Our DFT code, r²SCAN single point with Berry-phase polarisation, with its SCF unconverged, 5 runs (40 atoms, 112 k-points, spin-polarised): 7.0 to 28 min each on 16 vCPUs, summing to 1.7 h.", "Our DFT code, r²SCAN single point with Berry-phase polarisation, 2 runs (40 atoms, 112 k-points, spin-polarised): 18 to 30 min each on 16 vCPUs (Intel Xeon).", "Together these used 47 vCPU-hours."]}}